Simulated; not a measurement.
{"formula": "Au3AlSn", "space_group": "C2/m", "property": "Mössbauer parameters", "of": {"nucleus": "197Au"}, "method": {"name": "r²SCAN", "program": "dft", "known_error": "Those of linear gold(I) were 11 to 38% too small, and those of square-planar gold(III) up to 1.9 mm/s off, most of all where the measured one is near zero."}, "notes": ["Spin–orbit coupling is left out, which can move the gradients at and beside Au and Sn. In our tests it moved some heavy elements' by next to nothing, and Bi's in Bi₂Se₃ by over half.", "Where the asymmetry is near 1, the signs and Vzz's axis say little.", "The line was fitted to shifts from −1.47 to +2.45 mm/s, so one outside that range may be further off."], "structure": {"cell": {"a": 15.654, "b": 4.043, "c": 6.78, "beta": 98.95}, "sites": [["Au", "4i", 0.0282, 0, 0.3129], ["Au", "4i", 0.1591, 0, 0.6655], ["Au", "4i", 0.315, 0, 0.0205], ["Al", "4i", 0.0877, 0, 0.9884], ["Sn", "4i", 0.3374, 0, 0.6199]], "relaxed_in": "r²SCAN", "starting_structure": "a calculated one from the Alexandria database"}, "values": {"sites": {"Au1": {"isomer_shift_mm_per_s": null, "quadrupole_splitting_mm_per_s": 2.83, "Vzz_1e21_V_per_m2": 25.8, "asymmetry": 0.46, "Vzz_axis": "along b"}, "Au2": {"isomer_shift_mm_per_s": null, "quadrupole_splitting_mm_per_s": 1.21, "Vzz_1e21_V_per_m2": 11.1, "asymmetry": 0.35, "Vzz_axis": "along b"}, "Au3": {"isomer_shift_mm_per_s": null, "quadrupole_splitting_mm_per_s": -0.72, "Vzz_1e21_V_per_m2": -6.06, "asymmetry": 0.85, "Vzz_axis": "along b"}}}, "ground_state": {"method": "r²SCAN", "program": "dft", "energy_above_hull_meV_per_atom": 78, "magnetic_order": "none"}, "notes_on_the_results": {"notes": ["The parameters are for atoms at rest. Velocities are for the γ ray of 77.3 keV. The splitting has the sign of eQVzz, for the ground level's tabulated quadrupole moment Q of +547 mb (Stone, IAEA, INDC(NDS)-0833, 2021). A site's number counts its element's sites in the structure's order.", "At Au1 the isomer shift comes out as +4.13 mm/s.", "At Au2 the isomer shift comes out as +2.28 mm/s.", "At Au3 the isomer shift comes out as +3.72 mm/s.", "By Löwdin's projections in the DFT code, Au1's d orbitals hold 9.66 electrons, and dxy + dx²−y² − (dxz + dyz)/2 − dz² is −0.09, with z along the axis of Vzz; Au2's d orbitals hold 9.65 electrons, and dxy + dx²−y² − (dxz + dyz)/2 − dz² is −0.03, with z along the axis of Vzz; Au3's d orbitals hold 9.66 electrons, and dxy + dx²−y² − (dxz + dyz)/2 − dz² is +0.03, with z along the axis of Vzz. These counts move charge from anions to cations, so they compare only between sites with like neighbours, and to about 0.03 electron. A positive imbalance makes Vzz more positive, but uneven p orbitals, which aren't counted, often outweigh it.", "The isomer shift is against a source in Pt, from the density at the nucleus by a straight line that is fitted to the measured shifts of 12 sites. It misses those by nearly a fifth of their range, so the shift isn't given as a value."]}, "run_times": {"this_property": ["r²SCAN single point with electric field gradients (10 atoms, 1,920 k-points): 1.7 min on 16 vCPUs (Intel Xeon).", "r²SCAN single point with electric field gradients on a coarser k-mesh as a check (10 atoms, 960 k-points): 2.2 min on 4 vCPUs (Intel Xeon).", "r²SCAN single point (10 atoms, 480 k-points): 17 s on 16 vCPUs (AMD EPYC).", "Together these used 41 vCPU-minutes."]}}